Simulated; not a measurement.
{"formula": "Ba3As14", "space_group": "P2_1/c", "property": "doping limits", "method": {"name": "r²SCAN+rVV10 supercells of the charged native defects, at one k-point, corrected for their size, and set against HSE06's band edges", "program": "VASP 6.6.1, with our DFT code for the band edges and the permittivity, and pydefect 0.10.1 for the correction", "known_error": "Where two crystals' limits differed by 0.75 eV or more, the one with the lower value had reached the higher measured carrier density in 26 of 26 p-type pairs, mostly against three oxides, and 36 of 47 n-type ones, and in wide gaps the limits can be too hopeful by 0.7 eV or more."}, "notes": ["A limit is the Fermi level at which the first of these native defects costs nothing, and says nothing of whether a dopant dissolves or is shallow.", "The remaining notes are on the crystal's structure and ground state.", "The gap in r²SCAN+rVV10 is typically 20 to 30% too narrow, by our tests."], "structure": {"cell": {"a": 6.866, "b": 13.671, "c": 12.18, "beta": 124.09}, "sites": [["Ba", "2a", 0, 0, 0], ["Ba", "4e", 0.1816, 0.1565, 0.3742], ["As", "4e", 0.0409, 0.1437, 0.639], ["As", "4e", 0.2587, 0.2213, 0.1322], ["As", "4e", 0.2932, 0.5031, 0.1855], ["As", "4e", 0.3155, 0.079, 0.8724], ["As", "4e", 0.3438, 0.7183, 0.7202], ["As", "4e", 0.3539, 0.686, 0.5265], ["As", "4e", 0.3899, 0.5595, 0.8238]], "relaxed_in": "r²SCAN+rVV10", "starting_structure": "a measured one from the Crystallography Open Database"}, "values": {"host_band_gap_eV": 1.76, "p_type_limit_above_valence_band_eV": null, "n_type_limit_below_conduction_band_eV": null, "growth_for_these_limits": "the best for each doping"}, "ground_state": {"method": "r²SCAN+rVV10", "program": "our DFT code", "energy_above_hull_meV_per_atom": 0, "magnetic_order": "none"}, "notes_on_the_results": {"notes": ["The limits are from vacancies of Ba and As; the vacancy of a whole As₇ group; interstitial Ba and As; the antisites Ba on As and As on Ba. Of the sites of As, only three were calculated. Net charges are in brackets, with any spin. The elements' usual charges are no guide here, so each is taken with its electrons paired at growing charges of both signs, up to one that is too great for it, and beyond 4 only as far as its ions' full charges lead. One that involves only Ba keeps its usual charge, though. Unpaired electrons are tried where one of those states has a level for them. A listed state needn't be the defect's stable one anywhere in the gap, and at a high charge may include carriers that the host traps beside it. A defect that rebuilds its bonds in a way that wasn't calculated may cost less, which would make a limit too hopeful. No group was calculated as an interstitial. The supercell has 68 atoms, and its images lie 12.2 Å apart. There, at one mean-value k-point, away from Γ, VASP relaxed 110 defect structures with PBEsol, and then, with r²SCAN+rVV10, each defect's best at each charge that it held. A relaxation stops, often at its first step in the second functional, once it is predicted to gain under 4 meV more in the first or 8 meV in the second, and that gain is counted. One that runs out of steps may have up to 50 meV left. The size correction (after Kumagai and Oba) uses a static permittivity of 13.7 to 18.0 by axis.", "Aligned by the mean electrostatic potential, HSE06's valence-band top lies 0.18 eV below r²SCAN+rVV10's, and its conduction-band bottom 0.20 eV above r²SCAN+rVV10's, whose gap is 1.38 eV with the supercell's settings. The chemical potentials are bounded by the crystal's competing phases, calculated in our DFT code with r²SCAN+rVV10 at 0 K. Any lower form of its own formula is ignored.", "p-type limit: not settled, since the whole cell rearranged around the As₇ vacancy (7+) and Ba on As (5+), which might pin first. The structures that did settle put it at −0.14 eV or more, counted from the valence-band top into the gap. Only with the Fermi level at that value would interstitial As (3+) cost nothing. This is with chemical potentials, counted from the elements at 0 K, of −3.07 eV for Ba and −0.04 eV for As, in equilibrium with solid BaAs₃ from the Materials Project.", "In that growth, with the Fermi level at the valence-band top, the formation energies, in the order in which the donors would pin it, are 0.43 eV for interstitial As (3+), 0.56 eV for As on Ba (3+), 0.70 eV for interstitial As (2+, spin 1/2), 1.84 eV for the As₇ vacancy (5+), 1.26 eV for Ba on As (3+), 1.29 eV for the As vacancy (3+), 1.37 eV for the As₇ vacancy (3+), 1.17 eV for the As vacancy (2+, spin 1/2), 1.33 eV for Ba on As (2+, spin 1/2), 0.72 eV for As on Ba (+), 0.77 eV for interstitial As (+), 0.86 eV for the As vacancy (+), 1.75 eV for interstitial Ba (2+), 2.79 eV for the As₇ vacancy (2+, spin 1/2), 1.82 eV for Ba on As (+) and 3.40 eV for the As₇ vacancy (+). Where a defect costs more at a greater charge, by these energies it never takes that charge with the Fermi level in the gap. Interstitial As (3+) has 3 As at 2.45 to 2.53 Å.", "n-type limit: not settled, since the whole cell rearranged around one form of As on Ba (5−), which might pin first. The structures that did settle put it at 0.14 eV or more, counted from the conduction-band bottom into the gap. With the Fermi level at that value, the Ba vacancy (2−) costs nothing. This is in the same growth.", "In that growth, with the Fermi level at the conduction-band bottom, the formation energies, in the order in which the acceptors would pin it, are −0.28 eV for the Ba vacancy (2−), 0.42 eV for the As vacancy (3−), 0.74 eV for As on Ba (5−), 0.51 eV for interstitial As (3−), 0.97 eV for As on Ba (4−, spin 1/2), 0.80 eV for As on Ba (3−), 0.56 eV for the As vacancy (2−, spin 1/2), 0.40 eV for the As vacancy (−), 1.33 eV for Ba on As (3−), 0.98 eV for interstitial As (2−, spin 1/2), 0.88 eV for interstitial As (−), 0.96 eV for As on Ba (−), 1.16 eV for the Ba vacancy (−, spin 1/2) and 1.83 eV for Ba on As (−). Where a defect costs more at a greater charge, by these energies it never takes that charge with the Fermi level in the gap. For the As₇ vacancy (−) and the As₇ vacancy (3−) there is only a rough estimate from PBEsol, by which each would pin the Fermi level later. Around the Ba vacancy (2−), its 10 nearest As (at first 3.40 to 3.82 Å away) move about 0.05 Å inwards.", "The As₇ vacancy (4+) and As on Ba (2+) are left out, since each doesn't hold that charge here, and takes electrons from the valence band or from distant atoms. Ba on As (2−) and As on Ba (2−) are left out, since each doesn't hold that charge here, and gives electrons to the conduction band or to distant atoms. Whether a defect holds a charge was tested only in PBEsol or r²SCAN, so a state that is left out might be held with the Fermi level between r²SCAN's band edge and HSE06's. A hole or an electron in a wide orbital that is made of a band's own states is taken to move with that band's edge from r²SCAN to HSE06. The formation energies above include that change, which is 0.18 eV for the As vacancy (2+, spin 1/2), 0.20 eV for the As₇ vacancy (2+, spin 1/2), 0.18 eV for the Ba vacancy (−, spin 1/2), 0.20 eV for interstitial As (2−, spin 1/2) and 0.20 eV for As on Ba (4−, spin 1/2)."]}, "run_times": {"this_property": ["Our DFT code, r²SCAN single point (34 atoms, 12 k-points): 34 s on 4 vCPUs (AMD EPYC).", "Our DFT code, r²SCAN single point (34 atoms, 54 k-points): 30 s on 16 vCPUs (AMD EPYC).", "Our DFT code, r²SCAN single point with band energies, 3 runs (34 atoms, 12 k-points): from 56 s (bands at 49 k-points) to 66 s (bands at 55 k-points) on 16 vCPUs (AMD EPYC), summing to 3.1 min.", "Our DFT code, HSE06 single point with band energies (34 atoms, 6 k-points, bands at 6 k-points): 6.6 min on 32 vCPUs (AMD EPYC).", "Our DFT code, r²SCAN single point with band energies (34 atoms, 24 k-points, bands at 4 k-points): 23 s on 16 vCPUs (AMD EPYC).", "Our DFT code, r²SCAN DFPT Γ-point phonons, permittivity and Born charges with their ground state (34 atoms, 36 k-points, 60-point k-mesh for the density and further k-points of its own for the field's response): 13 min on 16 vCPUs (AMD EPYC).", "pydefect, finite-size charge corrections, 140 runs: 2 to 4 s each on 4 vCPUs (AMD EPYC), summing to 5.0 min.", "Its runs, timed or not, include those on the perfect crystal, and any on an element, but not those behind its hull of competing phases."]}}